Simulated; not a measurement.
{"formula": "C12H36AgBiI12N4", "space_group": "P-1", "property": "surface energy and band edges", "of": {"face": "(0 0 1)", "termination": "I, with I at 0.21 Å and H at 1.13 Å beneath it as cut"}, "method": {"name": "r²SCAN+rVV10 on a slab, with HSE06 for the band edges that are marked so", "program": "dft", "known_error": "In our tests on ten faces, ionisation energies were on average 0.4 eV off in HSE06 and 0.8 in r²SCAN, and up to 1.1 and 1.7 too low (MgO), and seven faces' affinities 0.3 and 0.4 eV off on average, and up to 0.9 and 1.2; the surface energy is untested."}, "notes": ["Layers, chains or molecules can stay where the learned potential left them, with forces under the limit, so the outer atoms' moves are unsure.", "The cut isn't flat, but goes round some atoms.", "The cut breaks no bond between nearest neighbours.", "The slab is bare and stoichiometric. A learned potential (PET-OMat) chose its cut and starting positions, from which r²SCAN+rVV10 relaxed it, with its middle held. A reconstruction may have been missed.", "The remaining notes are on the crystal's structure and ground state.", "r²SCAN+rVV10 puts Cu's and Ag's filled d levels too high, so such a compound's gap is typically 0.6 to 1.1 eV too narrow, and can close.", "With spin–orbit coupling a gap in r²SCAN+rVV10 is usually too narrow, so it needn't be nearer the real one than the gap without."], "caution": "The crystal's structure or ground state is in some doubt; see the notes after the results.", "structure": {"cell": {"a": 8.63, "b": 9.34, "c": 12.122, "alpha": 90.06, "beta": 95.14, "gamma": 90.77}, "sites": [["Ag", "1a", 0, 0, 0], ["Bi", "1e", 0.5, 0.5, 0], ["C", "2i", 0.0341, 0.5883, 0.3389], ["C", "2i", 0.0861, 0.4767, 0.259], ["C", "2i", 0.1762, 0.6601, 0.3985], ["C", "2i", 0.3209, 0.1666, 0.6331], ["C", "2i", 0.4142, 0.9967, 0.7812], ["C", "2i", 0.4533, 0.0716, 0.676], ["N", "2i", 0.0515, 0.5968, 0.8006], ["N", "2i", 0.4536, 0.0954, 0.1763], ["H", "2i", 0.0179, 0.6829, 0.8452], ["H", "2i", 0.0368, 0.4641, 0.6019], ["H", "2i", 0.038, 0.3317, 0.7063], ["H", "2i", 0.1117, 0.5275, 0.8545], ["H", "2i", 0.1269, 0.6344, 0.746], ["H", "2i", 0.1536, 0.5242, 0.1961], ["H", "2i", 0.1549, 0.3938, 0.3026], ["H", "2i", 0.2353, 0.7311, 0.3443], ["H", "2i", 0.2137, 0.1077, 0.6086], ["H", "2i", 0.2583, 0.5846, 0.4383], ["H", "2i", 0.2998, 0.2517, 0.6912], ["H", "2i", 0.3115, 0.9273, 0.7677], ["H", "2i", 0.3473, 0.0431, 0.1744], ["H", "2i", 0.3946, 0.0732, 0.8464], ["H", "2i", 0.4481, 0.186, 0.2244], ["H", "2i", 0.4406, 0.864, 0.3057], ["H", "2i", 0.4699, 0.1314, 0.098], ["H", "2i", 0.4767, -0.0079, 0.6135], ["I", "2i", 0.0502, 0.0234, 0.2235], ["I", "2i", 0.1124, 0.7958, 0.5318], ["I", "2i", 0.2029, 0.3081, 0.9766], ["I", "2i", 0.3006, 0.7687, 0.0286], ["I", "2i", 0.3808, 0.2762, 0.4855], ["I", "2i", 0.4591, 0.5419, 0.7471]], "relaxed_in": "r²SCAN+rVV10", "starting_structure": "a measured one from the Crystallography Open Database", "slab": {"atoms": 132, "thickness_A": 24.1, "surface_cell": {"a": 8.63, "b": 9.34, "gamma": 90.8}}}, "values": {"surface_energy_J_per_m2": 0.17, "cleavage_energy_meV_per_A2": 21.6, "ionisation_energy_eV": 5.84, "electron_affinity_eV": 3.39, "ionisation_energy_hse06_eV": 6.16, "electron_affinity_hse06_eV": 3.24, "gap_at_face_eV": 2.45, "tensile_surface_stress_averaged_over_directions_N_per_m": 0.1, "outer_atoms_move_out_from_slab_middle_A": {"I": -0.17}}, "ground_state": {"method": "r²SCAN+rVV10", "program": "dft", "energy_above_hull_meV_per_atom": 63, "magnetic_order": "none"}, "notes_on_the_results": {"notes": ["The values leave out spin–orbit coupling, which takes the crystal's gap from 2.45 to 1.60 eV, and can move both band edges.", "The remaining notes are on the crystal's structure and ground state.", "The ground state's band edges weren't searched for again with spin–orbit coupling, so its gap with that may be too wide."]}, "run_times": {"this_property": ["The learned potential PET-OMat, first guess at the structure, which DFT may not use (66 atoms): 28 s on 4 vCPUs (Intel Xeon).", "The learned potential PET-OMat, screening and relaxations of candidate slabs, 10 runs: from 7 s (at most 128 atoms) to 26 min (at most 200 atoms, 13 faces) on 16 vCPUs, summing to 52 min.", "r²SCAN+rVV10 relaxation in a fixed cell, 4 runs (4 k-points, cell with vacuum): from 42 s (66 atoms, 6 steps) to 5.6 min (198 atoms, 8 steps) on 16 vCPUs (Intel Xeon), summing to 13 min.", "r²SCAN+rVV10 single point, 23 runs: from 13 s (66 atoms, 20 k-points) to 12 min (198 atoms, 30 k-points, cell with vacuum) on 16 vCPUs, summing to 60 min.", "r²SCAN+rVV10 single point with band energies, 4 runs: from 15 s (66 atoms, 8 k-points, bands at 1 k-point) to 4.7 min (198 atoms, 4 k-points, bands at 14 k-points, cell with vacuum) on 16 vCPUs (Intel Xeon), summing to 7.0 min.", "HSE06 single point with band energies (66 atoms, 6 k-points, bands at 5 k-points): 62 s on 32 vCPUs (Intel Xeon).", "HSE06 single point, 2 runs (cell with vacuum): 67 s (132 atoms, 1 k-point) and 97 s (66 atoms, 4 k-points) on 16 vCPUs.", "Together these used 37 vCPU-hours.", "These runs were for 7 cuts of its faces together."]}}